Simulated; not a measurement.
{"formula": "Rb2Na2BaBi2", "space_group": "R-3m", "property": "refractive index and optical absorption", "method": {"name": "r²SCAN with spin–orbit coupling, by independent particles, with the shift that would give HSE06's gap without the coupling, and without excitons, local fields or phonons", "program": "dft", "known_error": "In our tests it missed 15 measured gaps of compounds of Tl, Pb or Bi by 0.4 eV on average, mostly too low, and eight refractive indices were 4% too high."}, "notes": ["Each transition is smeared by 0.1 eV, which limits how well an onset is placed.", "The remaining notes are on the crystal's structure and ground state.", "The ground state's two gaps alone don't show whether spin–orbit coupling has inverted the bands.", "Without spin–orbit coupling, the gap in r²SCAN+rVV10 of a compound of Pb, Bi or Po can be far wider than the real one, as it is in PbTe and Bi₂Te₃.", "With spin–orbit coupling a gap in r²SCAN+rVV10 is usually too narrow, unless the bands are inverted, so it needn't be nearer the real one than the gap without."], "structure": {"cell": {"a": 5.588, "c": 30.134}, "sites": [["Rb", "6c", 0, 0, 0.1336], ["Na", "6c", 0, 0, 0.3887], ["Ba", "3a", 0, 0, 0], ["Bi", "6c", 0, 0, 0.2668]], "relaxed_in": "r²SCAN+rVV10", "starting_structure": "a calculated one from the Alexandria database"}, "values": {"refractive_index_at_long_wavelengths": 3.25, "electronic_permittivity": 10.6, "refractive_index_at_589_nm": 2.78, "refractive_index_at_589_nm_by_polarisation": {"across c": 2.8, "along c": 2.75}, "birefringence_at_long_wavelengths": 0.119, "birefringence_at_589_nm": 0.047, "abbe_number": null, "onset_of_direct_absorption_at_1_per_μm_eV": 0.52, "onset_above_band_gap_eV": 0.35, "onset_of_direct_absorption_at_10_per_μm_eV": 1.32, "direct_absorption_at_589_nm_per_μm": 30, "efficiency_of_an_ideal_solar_cell_0.5_μm_thick_by_direct_absorption_percent": 0.9}, "ground_state": {"method": "r²SCAN+rVV10", "program": "dft", "energy_above_hull_meV_per_atom": 24, "magnetic_order": "none"}, "notes_on_the_results": {"notes": ["Every transition is moved up by 0.01 eV, which without the coupling would make the least direct gap 0.77 eV, as in HSE06. The coupling narrows r²SCAN's least direct gap by 0.45 eV, to 0.31 eV, which the shift makes 0.32 eV. It narrows r²SCAN's band gap by 0.48 eV, and the same change turns the 0.66 eV in HSE06 into 0.18 eV.", "The polarisations' onsets lie close together: their spread, from where one reaches 1 per μm to where all do, is 0.03 eV.", "Up to 7 eV, the mean ε₂, smoothed by 0.1 eV, has peaks of 9.9 at 1.9 eV, 9.0 at 2.6 eV and 9.2 at 3.7 eV.", "Light of 589 nm lies above the direct gap, so the index there is the real part of a complex one, which we haven't tested and which can change fast with the wavelength. The mean index doesn't rise from 656 nm to 486, where it is 3.36 and 2.80, so it has no Abbe number.", "Sunlight (AM1.5G) offers 69.0 mA/cm² above the band gap of 0.18 eV, of which a film 500 nm thick on a mirror, with no reflection at its front, absorbs 65.0 by direct transitions. With only the radiative loss of a perfect absorber with that gap, a film's efficiency would be 0.9%.", "Without the coupling, by the same functional and shift, absorption would reach 1 per μm at 0.87 eV, which is 0.21 eV above its band gap of 0.66 eV; at 589 nm the absorption would be 18 per μm and the index 3.89; a film's efficiency would be 18.7%."]}, "run_times": {"this_property": ["r²SCAN single point, 2 runs (7 atoms): 8 s (32 k-points) and 14 s (196 k-points) on 4 vCPUs (Intel Xeon).", "r²SCAN single point with band energies, 3 runs (7 atoms, 100 k-points): from 8 s (bands at 7 k-points) to 17 s (bands at 68 k-points) on 4 vCPUs (Intel Xeon), summing to 37 s.", "HSE06 single point with band energies (7 atoms, 64 k-points, bands at 2 k-points): 32 s on 16 vCPUs (Intel Xeon).", "r²SCAN+SOC single point with band energies (7 atoms, 64 k-points, with a search for the band edges over many further k-points): 13 s on 16 vCPUs (Intel Xeon).", "r²SCAN+SOC ground state and band symmetries (7 atoms, 6×6×6 k-mesh): 58 s on 16 vCPUs (Intel Xeon).", "r²SCAN+SOC single point with independent-particle optics (7 atoms, 196 k-points, 5,292-point k-mesh for the optics, 178 bands): 13 min on 16 vCPUs (Intel Xeon).", "r²SCAN single point with independent-particle optics (7 atoms, 196 k-points, 5,292-point k-mesh for the optics, 89 bands): 78 s on 16 vCPUs (Intel Xeon).", "r²SCAN single point with independent-particle optics (7 atoms, 196 k-points, 89 bands, k·p interpolation between the k-points): 67 s on 4 vCPUs (Intel Xeon).", "Together these used 4.3 vCPU-hours."]}}